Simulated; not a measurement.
{"formula": "YNiCuAl", "space_group": "R3m", "property": "relaxed structure and formation energy", "method": {"name": "r²SCAN", "program": "dft", "known_error": "On alloys and other crystals with few anions or none in our tests, it missed measured formation enthalpies by 0.05 eV per atom and volumes by 1.5% on average. Its competing phases and elements may have used any of our builds. Put on one zero, their energies agreed within 0.13 meV per atom in nine of ten, but about one magnetic run in fifty ended in another state."}, "notes": ["A learned potential took the relaxation's first steps, and DFT finished it. No distortion of lower symmetry was looked for, except any that an order of spins or orbitals brings, so the crystal may be unstable against one.", "The hull is built from a list of measured and predicted phases of these elements, in the same method. Most of those were relaxed by a learned potential and then loosely by DFT, which in a few left the potential's cell as it was.", "In our tests the cohesive energies of 22 transition metals missed by 0.4 eV per atom on average, and a compound carries its elements' errors in proportion.", "The states at the Fermi level are averaged over about 0.1 eV.", "The formation energy is relative to hcp Y (ferromagnetic in r²SCAN, unlike the real metal; the moments lower that metal by about 40 meV per Y atom), ferromagnetic fcc Ni, fcc Cu and fcc Al.", "Our list of phases has no other structure of this formula, so none was compared."], "structure": {"cell": {"a": 4.182, "c": 13.626}, "sites": [["Y", "3a", 0, 0, 0], ["Ni", "3a", 0, 0, 0.2002], ["Cu", "3a", 0, 0, 0.7973], ["Al", "3a", 0, 0, 0.5085]], "relaxed_in": "r²SCAN", "before_relaxation": {"source": "a calculated one from the Alexandria database", "space_group": "R3m", "cell": {"a": 4.221, "c": 13.573}, "sites": [["Y", "3a", 0, 0, 0], ["Ni", "3a", 0, 0, 0.2028], ["Cu", "3a", 0, 0, 0.7948], ["Al", "3a", 0, 0, 0.5088]]}}, "values": {"formation_energy_eV_per_atom": -0.461, "energy_above_hull_meV_per_atom": 30, "cohesive_energy_eV_per_atom": 4.53, "band_gap_eV": 0.0, "states_at_fermi_level_per_eV_per_atom": 0.56, "unenhanced_sommerfeld_coefficient_mJ_per_K2_per_mol_of_atoms": 1.31, "density_g_per_cm3": 5.75, "volume_Å3_per_atom": 17.2, "magnetic_order": "none", "dimensions_of_bonding": 3, "is_polar": true, "nearest_neighbours_Å": {"Ni–Al": 2.44, "Cu–Al": 2.49, "Y–Ni": 2.73}, "neighbours": {"Y": "4 Ni (1 at 2.73 and 3 at 3.02 Å), 4 Cu (1 at 2.76 and 3 at 3.00 Å) and 6 Al (3 at 3.24 and 3 at 3.40 Å)", "Ni": "3 Al at 2.44 Å, 3 Cu at 2.59 Å and 4 Y (1 at 2.73 and 3 at 3.02 Å)", "Cu": "3 Al at 2.49 Å, 3 Ni at 2.59 Å and 4 Y (1 at 2.76 and 3 at 3.00 Å)", "Al": "3 Ni at 2.44 Å, 3 Cu at 2.49 Å and 6 Y (3 at 3.24 and 3 at 3.40 Å) [distorted icosahedron]"}, "lowest_mixture_of_other_formulas": [{"formula": "YCu2", "space_group": "Imma", "share_of_atoms": 0.375, "formation_energy_eV_per_atom": -0.244, "structure_is_from": "the Materials Project"}, {"formula": "YNi3Al2", "space_group": "P6/mmm", "share_of_atoms": 0.375, "formation_energy_eV_per_atom": -0.611, "structure_is_by_analogy": true}, {"formula": "YNiAl2", "space_group": "Cmcm", "share_of_atoms": 0.25, "formation_energy_eV_per_atom": -0.681, "structure_is_from": "the Materials Project"}], "energy_above_that_mixture_meV_per_atom": 30}, "notes_on_the_results": {"notes": ["No lower state came from starting with parallel or opposed spins."]}, "run_times": {"relaxation_and_ground_state": ["The learned potential PET-OMat, first guess at the structure, which DFT may not use (4 atoms): 10 s on 4 vCPUs (AMD EPYC).", "r²SCAN single point, 8 runs: from 5 s (4 atoms, 675 k-points, light settings) to 31 s (8 atoms, 392 k-points, spin-polarised, light settings) on 4 vCPUs (AMD EPYC), summing to 87 s.", "r²SCAN single point, 2 runs (8 atoms, spin-polarised, light settings): 10 s (350 k-points) and 11 s (392 k-points) on 16 vCPUs (AMD EPYC).", "r²SCAN relaxation (4 atoms, 675 k-points, 5 steps): 10 s on 4 vCPUs (AMD EPYC).", "r²SCAN relaxation (4 atoms, 3,584 k-points, 5 steps): 16 s on 16 vCPUs (AMD EPYC).", "r²SCAN single point with band energies (4 atoms, 675 k-points, bands at 317 k-points): 21 s on 4 vCPUs (Intel Xeon).", "Together these used 18 vCPU-minutes."]}}